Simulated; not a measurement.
{"formula": "ZnNb2Se4", "space_group": "C2/m", "property": "plasma frequency and Fermi velocity", "method": {"name": "r²SCAN", "program": "The DFT code and BoltzTraP2 26.3.1", "known_error": "In our tests on 28 metals, its plasma frequencies missed the measured ones by 13% in the median and were mostly too high, most of all in the magnets Fe and FeSn, at 1.7 and 2.6 times the measured."}, "notes": ["BoltzTraP2 interpolated the bands from 1074 irreducible k-points. The sums over the Fermi surface are at 300 K, without spin–orbit coupling. The plasma frequency is Drude's, unscreened. All electrons are taken to have one mean free path λ, which isn't calculated. Correlations that make electrons heavier are left out."], "structure": {"cell": {"a": 14.097, "b": 3.548, "c": 6.342, "beta": 116.94}, "sites": [["Zn", "2a", 0, 0, 0], ["Nb", "4i", 0.2539, 0, 0.3184], ["Se", "4i", 0.1037, 0, 0.4512], ["Se", "4i", 0.36, 0, 0.0235]], "relaxed_in": "r²SCAN", "starting_structure": "a calculated one from the Alexandria database"}, "values": {"plasma_frequency_eV": 1.97, "rms_fermi_velocity_1e5_m_per_s": 2.86, "resistivity_times_mean_free_path_1e-16_ohm_m2": 41.1, "lowest_plasma_frequency_eV": 1.42, "highest_plasma_frequency_eV": 2.34, "resistivity_times_mean_free_path_along_best_axis_1e-16_ohm_m2": 33.5, "resistivity_times_mean_free_path_along_worst_axis_1e-16_ohm_m2": 68.8}, "ground_state": {"method": "r²SCAN", "program": "dft", "energy_above_hull_meV_per_atom": 102, "magnetic_order": "none"}, "notes_on_the_results": {"notes": ["The plasma frequency is 2.34 eV along b, 2.04 at 9° from the normal to the ab plane and 1.42 at 9° from a, with a root mean square of 1.97. On their own k-mesh, these sums have 0.37 states per eV and atom at the Fermi level.", "The resistivity times λ is 33.5 × 10⁻¹⁶ Ω m² along b, 35.0 normal to the ab plane and 68.8 along a, with a harmonic mean of 41.1."]}, "run_times": {"this_property": ["r²SCAN single point with band energies, 5 runs (7 atoms, 384 k-points): from 6 s (bands at 146 k-points) to 16 s (bands at 320 k-points) on 16 vCPUs, summing to 47 s.", "BoltzTraP2, band interpolation and Boltzmann transport, 3 runs (7 atoms, 3 bands): from 3 s (146 irreducible k-points) to 5 s (1,074 irreducible k-points) on 4 vCPUs (Intel Xeon), summing to 11 s.", "Together these used 13 vCPU-minutes."]}}